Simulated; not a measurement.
{"formula": "BaSrLaWO6", "space_group": "P-1", "property": "electric field gradients and quadrupole couplings", "method": {"name": "r²SCAN+U (U = 3 eV on W)", "program": "dft", "known_error": "In our tests on 74 crystals, none a known magnet or with a U, 83 quadrupole couplings lay typically 10% from the measured ones, but small ones can be far off, and in four salts with nearly degenerate d orbitals Fe's Mössbauer splittings were mostly 1.6 to 3 times too large."}, "notes": ["The gradients are for atoms at rest. Vzz is the tensor's principal value of largest size. A coupling is the size of eQVzz/h, for the isotope's tabulated quadrupole moment Q (Stone, IAEA, INDC(NDS)-0833, 2021). A site's number counts its element's sites in the structure's order.", "Spin–orbit coupling is left out, which can move the gradients at and beside W. In our tests it moved some heavy elements' by next to nothing, and Bi's in Bi₂Se₃ by over half.", "We haven't compared a gradient at W1 and W2 with measurement, so the known error doesn't cover it.", "The gradients are those of the magnetic state, whose order, uneven filling of the orbitals or slight distortion can give a site a gradient or an asymmetry that the structure's symmetry forbids. Where it makes a site's atoms differ, the largest is given. An NQR line leaves out the hyperfine field of that order, which would split it.", "The remaining notes are on the crystal's structure and ground state.", "The gap in r²SCAN+U may be too narrow, but a U on Mo or W can also open a gap in a crystal that is really a metal.", "The magnetic orders were compared without spin–orbit coupling, which is strong on W, and can change which is lowest.", "r²SCAN+U can choose the wrong magnetic order, or give one to a crystal that really has none.", "A U can give moments to a compound with one d electron that really has none, as it does the metal SrVO₃, and VO₂, whose ions really pair."], "caution": "Some of these results are doubtful; see the notes after them.", "structure": {"cell": {"a": 5.998, "b": 6.035, "c": 8.593, "alpha": 90.15, "beta": 89.69, "gamma": 89.9}, "sites": [["Ba", "2i", 0.0035, 0.528, 0.7523], ["Sr", "2i", 0.4968, 0.0356, 0.7474], ["La", "1a", 0, 0, 0], ["La", "1h", 0.5, 0.5, 0.5], ["W", "1b", 0, 0, 0.5], ["W", "1e", 0.5, 0.5, 0], ["O", "2i", 0.0833, 0.0021, 0.2705], ["O", "2i", 0.1787, 0.2607, 0.5322], ["O", "2i", 0.2283, 0.3102, 0.9703], ["O", "2i", 0.2748, 0.8159, 0.5455], ["O", "2i", 0.3284, 0.7641, 0.9533], ["O", "2i", 0.4399, 0.5431, 0.2298]], "relaxed_in": "r²SCAN+U (U = 3 eV on W)", "starting_structure": "a calculated one from the Materials Project"}, "values": {"sites": {"Ba": {"Vzz_1e21_V_per_m2": 5.82, "asymmetry": 0.94, "isotope": "137Ba", "quadrupole_coupling_size_MHz": 33.2, "highest_NQR_line_MHz": 18.9}, "Sr": {"Vzz_1e21_V_per_m2": -7.01, "asymmetry": 0.21, "isotope": "87Sr", "quadrupole_coupling_size_MHz": 51.7, "highest_NQR_line_MHz": 8.59}, "La1": {"Vzz_1e21_V_per_m2": 10.1, "asymmetry": 0.56, "Vzz_axis": "towards a neighbouring O", "isotope": "139La", "quadrupole_coupling_size_MHz": 50.1, "highest_NQR_line_MHz": 10.4}, "La2": {"Vzz_1e21_V_per_m2": 7.54, "asymmetry": 0.29, "Vzz_axis": "at 73° to its shortest bond (to O)", "isotope": "139La", "quadrupole_coupling_size_MHz": 37.5, "highest_NQR_line_MHz": 7.98}, "W1": {"Vzz_1e21_V_per_m2": 9.72, "asymmetry": 0.69}, "W2": {"Vzz_1e21_V_per_m2": 15.3, "asymmetry": 0.42}, "O1": {"Vzz_1e21_V_per_m2": 2.25, "asymmetry": 0.94, "isotope": "17O", "quadrupole_coupling_size_MHz": 1.39, "highest_NQR_line_MHz": 0.373}, "O2": {"Vzz_1e21_V_per_m2": 0.84, "asymmetry": 0.73, "isotope": "17O", "quadrupole_coupling_size_MHz": 0.52, "highest_NQR_line_MHz": 0.144}, "O3": {"Vzz_1e21_V_per_m2": -1.67, "asymmetry": 1.0, "isotope": "17O", "quadrupole_coupling_size_MHz": 1.03, "highest_NQR_line_MHz": 0.274}, "O4": {"Vzz_1e21_V_per_m2": 2.23, "asymmetry": 0.74, "isotope": "17O", "quadrupole_coupling_size_MHz": 1.38, "highest_NQR_line_MHz": 0.381}, "O5": {"Vzz_1e21_V_per_m2": -0.86, "asymmetry": 0.26, "isotope": "17O", "quadrupole_coupling_size_MHz": 0.531, "highest_NQR_line_MHz": 0.157}, "O6": {"Vzz_1e21_V_per_m2": 2.12, "asymmetry": 0.75, "isotope": "17O", "quadrupole_coupling_size_MHz": 1.31, "highest_NQR_line_MHz": 0.362}}}, "ground_state": {"method": "r²SCAN+U", "program": "dft", "energy_above_hull_meV_per_atom": 78, "magnetic_order": "ferromagnetic", "kind_of_order_is_decided_in_this_method": false}, "notes_on_the_results": {"notes": ["Where the asymmetry is near 1, Vzz's sign and axis say little.", "The remaining notes are on the crystal's structure and ground state.", "The lowest calculated mixture of competing phases rests on the fitted energy of W, with which that metal's compounds are usually off by 0.1 eV for each of its atoms, and seldom by over 0.3. Alloys and other metal-rich compounds of W are left out in r²SCAN+U, and one of them might lower the mixture.", "The magnetic order is undecided, since the lowest states are too close to rank with confidence.", "The gap depends on the order: in r²SCAN+U and on the same k-points, another state, with opposed spins and no net moment, has a gap that is 0.19 eV wider.", "The electrons with a U may settle in several states, and this is the lowest that a search found in this cell."]}, "run_times": {"this_property": ["r²SCAN+U single point with electric field gradients (20 atoms, 144 k-points, spin-polarised): 58 s on 16 vCPUs (AMD EPYC)."]}}